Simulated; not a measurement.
{"formula": "Ta3Fe", "space_group": "P4/mmm", "property": "orbital make-up of the electronic states", "method": {"name": "r²SCAN, with Löwdin's projections of the states", "program": "our DFT code", "known_error": "In our tests on 61 crystals, our DFT code and VASP agreed within 0.05 eV on a centre and 1 point on a share nine times in ten, but another choice of orbitals often changes a share by 10 to 60% of itself, and typically moves a centre by 0.1 eV, or by 0.3 for an early metal's d and 0.7 for a metal's p."}, "notes": ["Our DFT code projects the states on free atoms' orbitals, made orthogonal by Löwdin's method, and our own script averages over energy, so counts and shares are approximate.", "A shell's centre is the mean energy of the middle 80% of its filled states, over all its element's atoms, and its marks are the means around their 10% and 90% points. Its count includes its share of the bonds, so a formally empty shell has one too.", "Energies are from the Fermi level, and states are counted down to −12 eV, or −17 for Ta 5d. A shell may have gaps between its marks, so its centre is a mean and needn't be a level. Weight in a distant band can pull a mark far out, and the centre too.", "Densities of states are of both spins, and are converged to about 5%, except beside narrow peaks and in dips. Those at the Fermi level are averaged over about 0.1 eV, so beside a steep edge they take in its tail.", "The rest of the states lies in shells that aren't named, such as most elements' outer s, or in no orbital, as between the atoms. Most metals' empty p shells aren't projected on, so their neighbours' counts and shares take in part of that weight.", "These states are calculated without spin–orbit coupling, which would split Ta 5d.", "The remaining notes are on the crystal's structure and ground state.", "r²SCAN puts the magnetic metals Cr, Fe and Co too low in energy beside many of their compounds, so one that has been made can seem unstable, most of all where that element is among its competing phases.", "r²SCAN can give a metal moments that are too large, or that the real one lacks, and can choose the wrong order."], "caution": "The crystal's structure or ground state is in some doubt; see the notes after the results.", "values": {"filled_shells": {"Ta 5d": {"electrons_per_atom": 4.0, "centre_eV": -2.22, "lower_mark_eV": -4.3, "upper_mark_eV": -0.6}, "Fe 3d": {"electrons_per_atom": 6.8, "centre_eV": -2.16, "lower_mark_eV": -3.8, "upper_mark_eV": -0.8}}, "states_at_the_fermi_level_per_eV_per_atom": 0.58, "mean_states_per_eV_per_atom_in_ranges_from_the_fermi_level": {"−1.5 to 0 eV": 1.14, "−0.3 to 0 eV": 0.65, "0 to 0.3 eV": 0.66, "0 to 1.5 eV": 0.67}, "shares_at_the_fermi_level_percent": {"Ta 5d": 66, "Fe 3d": 17, "the rest": 17}, "states_at_the_fermi_level_per_eV_per_atom_of_its_element": {"Ta 5d": 0.51, "Fe 3d": 0.38}}, "structure": {"cell": {"a": 3.167, "c": 6.493}, "sites": [["Ta", "1a", 0, 0, 0], ["Ta", "2h", 0.5, 0.5, 0.268], ["Fe", "1b", 0, 0, 0.5]], "relaxed_in": "r²SCAN", "starting_structure": "a calculated one from the Alexandria database"}, "ground_state": {"method": "r²SCAN", "program": "our DFT code", "energy_above_hull_meV_per_atom": 44, "magnetic_order": "antiferromagnetic"}, "notes_on_the_results": {"notes": ["Within 1.5 eV of the Fermi level the density of states, per eV and atom and averaged over about 0.1 eV, is highest (1.47) at −1.25 eV. Within 1.5 eV of the Fermi level it is lowest (0.31) at +1.15 eV.", "The remaining notes are on the crystal's structure and ground state.", "Learned potentials relaxed some other structures of this formula and put them higher, and DFT didn't calculate them, so one may still be lower."]}, "run_times": {"this_property": ["Our DFT code, r²SCAN single point with density of states (8 atoms, 363 k-points, 2,205-point k-mesh for the density of states, spin-polarised): 17 s on 16 vCPUs (AMD EPYC)."]}}